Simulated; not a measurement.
{"formula": "Li2YNpO6", "space_group": "R-3", "property": "effective masses", "method": {"name": "r²SCAN without spin–orbit coupling or phonons, as the bare bands' conductivity masses, averaged over each edge's carriers at 300 K", "program": "The DFT code and BoltzTraP2 26.3.1"}, "notes": ["A carrier's mass is the harmonic mean over directions.", "The distance to the next band is the least at one k-point, among the states within 0.1 eV of the edge.", "Values are capped at 50 mₑ. A heavier mass is only rough, and the interpolation's noise can make it far too light.", "In reality an actinide's 5f bands are much changed by spin–orbit coupling and by correlation, which are left out, so the figures for any edge that is made of them are only a rough guide.", "Coordinates of k are in the reciprocal axes of the conventional cell.", "The remaining notes are on the crystal's structure and ground state.", "Where empty 5f levels set the gap, that in r²SCAN can be far narrower than a hybrid functional's, and we haven't tested it against measurement.", "With spin–orbit coupling a gap in r²SCAN is usually too narrow, so it needn't be nearer the real one than the gap without."], "caution": "Some of these results are doubtful; see the notes after them.", "values": {"electron_mass_mₑ": "over 50", "electron_masses_by_direction_mₑ": {"in the ab plane": "over 50", "along c": "over 50"}, "electron_density_of_states_mass_mₑ": "over 50", "conduction_bottom_at": "zone-boundary point k = (0, 0.5, 1)", "distance_to_the_next_conduction_band_eV": 0.81, "hole_mass_mₑ": 3.7, "hole_masses_by_direction_mₑ": {"in the ab plane": 3.6, "along c": 4.1}, "hole_density_of_states_mass_mₑ": 19, "effective_density_of_valence_states_at_300_K_per_cm3": 2e+21, "valence_top_at": "near k = (0.59, −0.47, 0.58)", "distance_to_the_next_valence_band_eV": 0.01}, "structure": {"cell": {"a": 5.306, "c": 15.391}, "sites": [["Li", "6c", 0, 0, 0.2032], ["Y", "3a", 0, 0, 0], ["Np", "3b", 0, 0, 0.5], ["O", "18f", 0.008, 0.3613, 0.2389]], "relaxed_in": "r²SCAN", "starting_structure": "a calculated one from the Alexandria database"}, "ground_state": {"method": "r²SCAN", "program": "dft", "energy_above_hull_meV_per_atom": 62, "magnetic_order": "none"}, "notes_on_the_results": {"notes": ["Electrons, whose edge lies at the zone-boundary point k = (0, 0.5, 1): 1500 mₑ in the ab plane and 22000 along c, with a harmonic mean of 2200. Their density-of-states mass, with all bands and valleys, is 67 mₑ. At the edge's own wavevector, the next band lies 0.99 eV higher. Among the states within 0.1 eV of the edge, that vertical distance falls to about 0.81 eV.", "The valence band comes within 0.02 eV of its top at the zone-boundary point k = (0, 0.5, 1) too.", "HSE06 puts the conduction bottom at zone-boundary point k = (0.5, 0, 0.5), so the electrons' masses may differ from these.", "HSE06 puts the valence top near k = (0.28, −0.06, 0.41), so the holes' masses may differ from these.", "The gap of these bands, 1.44 eV, is well under HSE06's with spin–orbit coupling, 2.81, so their edges may be other states than the real ones, or have other shapes."], "on_the_method": {"known_error": "We have no test on bands as narrow as its electrons' and holes', whose masses depend strongly on the functional, and whose real carriers often hop as small polarons."}}, "run_times": {"this_property": ["r²SCAN single point with band energies, 2 runs (10 atoms, 81 k-points): 7 s (bands at 2 k-points) and 16 s (bands at 78 k-points) on 4 vCPUs (Intel Xeon).", "r²SCAN single point with band energies, 4 runs (10 atoms, 81 k-points): from 7 s (bands at 286 k-points) to 12 s (bands at 270 k-points) on 16 vCPUs (Intel Xeon), summing to 35 s.", "BoltzTraP2, band interpolation and Boltzmann transport (10 atoms, 4 bands, 598 irreducible k-points): 10 s on 4 vCPUs (AMD EPYC).", "Together these used 12 vCPU-minutes."]}}